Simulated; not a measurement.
{"formula": "Sc4MgCu2Au", "space_group": "R-3m", "property": "Bader charges", "method": {"name": "r²SCAN, with Bader's analysis of the density", "program": "our DFT code", "known_error": "In our tests on over 100 crystals, our DFT code's and VASP's mean charges of an element differed by 0.01 e in the median, and by about 0.3 e at most, in perchlorates, where our DFT code's match a calculation with all the electrons."}, "notes": ["Sites are numbered by element in the order of the structure's list, and are given only where an element's atoms differ by 0.05 e or more.", "A Bader charge is not an oxidation state: in a salt it's usually smaller, and in an alloy it also counts how the atoms share the space.", "Our own script averages the atoms' charges, and gives any maximum of the density on a bond between two like atoms of a non-metal or metalloid to those atoms.", "Electrons between the atoms, as in an electride, count as an atom's unless the density has a maximum there.", "The values leave out spin–orbit coupling."], "structure": {"cell": {"a": 4.735, "c": 23.517}, "sites": [["Sc", "6c", 0, 0, 0.1285], ["Sc", "6c", 0, 0, 0.3807], ["Mg", "3a", 0, 0, 0], ["Cu", "6c", 0, 0, 0.2622], ["Au", "3b", 0, 0, 0.5]], "relaxed_in": "r²SCAN", "starting_structure": "a calculated one from the Alexandria database"}, "values": {"mean_charges_e": {"Sc": 1.43, "Mg": 1.12, "Cu": -2.29, "Au": -2.27}, "charges_of_unlike_sites_e": {"Sc1": 1.48, "Sc2": 1.39}, "mean_basin_volumes_Å3": {"Sc": 12.6, "Mg": 8.9, "Cu": 30.4, "Au": 32.0}}, "ground_state": {"method": "r²SCAN", "program": "our DFT code", "energy_above_hull_meV_per_atom": 74, "magnetic_order": "none"}, "run_times": {"this_property": ["Our DFT code, r²SCAN single point with Bader charges (8 atoms, 784 k-points): 15 s on 4 vCPUs (AMD EPYC)."]}}